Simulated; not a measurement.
{"material": "Fm-3m SrF₂(110) on Fm-3m Au(110)", "what": "A dielectric film's permittivity, and the inverse capacitance of its ideal interface, calculated in r²SCAN+rVV10", "check_against_measurements": "The interface capacitance from this method failed its check against measurements, so it is only an ideal, abrupt interface's and shouldn't be taken for a real device's. On six measured capacitors it did worse than guessing, being about 60 m²/F too low for two of amorphous Al₂O₃, for which sapphire stood in, and from 7 too low to 9 too high for the others. The permittivities were far better than guessing, but also missed the bars that were set beforehand: the static one through a few crystals with soft modes, and the electronic one narrowly.", "cell": {"method": "Both lattices are from r²SCAN+rVV10 in VASP, and the electrode is strained to fit the film. This is the pair's smallest fit, whose faces needn't be those that would grow. The learned potential PET-MAD, with D3's dispersion, relaxed 32 placings and chose the endings and how the two lie. r²SCAN+rVV10 in our DFT code then relaxed the stack to 0.01 eV/Å, within any symmetry that it nearly had, and with the electrode's last 3 Å held where that potential left it. The DFT runs have no spin. It wasn't searched for unstable modes, and nothing tests whether the two would react.", "film": {"bulk_lattice_lengths_A": [5.774, 5.774, 5.774], "atoms": 33, "thickness_between_outer_atoms_A": 20.3, "plane_at_the_interface_before_relaxing": "1 Sr and 2 F"}, "electrode": {"bulk_lattice_lengths_A": [4.112, 4.112, 4.112], "atoms": 14, "thickness_between_outer_atoms_A": 8.6, "plane_at_the_interface_before_relaxing": "2 Au", "strain_in_the_plane": "−0.7% and −0.7%"}, "shortest_distance_across": "2.56 Å, from the electrode's Au to the film's F"}, "definitions": "The permittivity is along the film's normal. For a film of thickness t, 1/C per area is t/(ε ε₀) plus this one interface's inverse capacitance, and a capacitor's other interface adds its own. t counts from where the film would begin if all its atoms had the density of its middle, and each Å by which that plane is moved into the film adds 11.29/ε m²/F. A negative value only means that the film acts thinner than t. The added oxide thickness is the same quantity in Å of SiO₂. The electrode's imperfect screening is included. A small part of that, the Fermi level's rise within its bands, was worked out from its levels outside the program. Here t counts from 1.49 Å above the electrode's highest atom. Our DFT code's own output counts t from the input's dielectric_boundary, midway between the two sides, and lacks that small part, so it prints another value.", "with_relaxed_ions": {"method": "r²SCAN+rVV10, on 7×5 k-points with 0.15 eV of Gaussian smearing. A charged sheet over the film draws in 3×10¹² electrons per cm², and the values come from a straight line through the potential's change in the film. The ions relax in its field, at 0 K, with the film free along its normal and in shear but clamped in its plane. Constant forces cancel those that the first relaxation left.", "program": "Our DFT code (PAW, 500 eV)", "known_error": "The permittivity was a median of 4% from measurements at room temperature, on 39 crystals, but four of the five measured above 30 came out 18 to 110% too high. The inverse capacitance failed its check, and in trials on about 40 stacks a thicker film, a tighter relaxation or an electrode's finer k-mesh moved it by up to 0.8 m²/F, but for one that then fell into another structure.", "errors_from_the_lines_bend_and_any_leak_alone": {"permittivity": 0.004, "inverse_capacitance_m2_per_F": 0.01}, "static_permittivity": 6.4, "inverse_interface_capacitance_m2_per_F": 0.4, "added_oxide_thickness_A": 0.1}, "with_frozen_ions": {"method": "r²SCAN+rVV10, on 7×5 k-points with 0.15 eV of Gaussian smearing. A charged sheet over the film draws in 3×10¹² electrons per cm², and the values come from a straight line through the potential's change in the film. The ions are frozen.", "program": "Our DFT code (PAW, 500 eV)", "known_error": "The permittivity was 5% too high on average, against 36 measured crystals. This inverse capacitance wasn't compared with measurements. A k-mesh twice as fine moved it by up to 0.3 m²/F on ten electrodes. VASP repeated it within 0.5 on five of the six stacks that had a value in both codes.", "errors_from_the_lines_bend_and_any_leak_alone": {"permittivity": 0.0004, "inverse_capacitance_m2_per_F": 0.01}, "electronic_permittivity": 2.18, "inverse_interface_capacitance_m2_per_F": 2.5, "added_oxide_thickness_A": 0.9}, "bulk_crystal": {"method": "The dielectric response of the film's bulk crystal in r²SCAN+rVV10, along the film's normal, at 0 K and in a fixed cell", "program": "our DFT code", "known_error": "Against measurements, the electronic value was 5% too high on average (41 crystals). The static one was a median of 5% off (43), but up to 60% too high where a mode is soft, and over three times too high in rutile.", "pressure_at_this_lattice_GPa": -0.4, "static_permittivity": 6.49, "electronic_permittivity": 2.18}, "structure": {"about": "As relaxed above. The first 33 atoms are the film's.", "cell_in_the_plane_A": [[4.083, 0.0], [0.0, 5.774]], "symbols": "Sr F F Sr F F Sr F F Sr F F Sr F F Sr F F Sr F F Sr F F Sr F F Sr F F Sr F F Au Au Au Au Au Au Au Au Au Au Au Au Au Au", "positions_A": "4.08 5.78 37.27; 2.04 1.37 37.40; 2.04 4.42 37.40; 2.04 2.89 35.45; 0.00 4.33 35.36; 0.00 1.45 35.36; 4.08 0.01 33.32; 2.04 1.45 33.36; 2.04 4.34 33.36; 2.04 2.89 31.32; 0.00 4.33 31.31; 0.00 1.45 31.31; 0.00 0.01 29.27; 2.04 1.45 29.28; 2.04 4.34 29.28; 2.04 2.89 27.24; 0.00 4.33 27.24; 0.00 1.45 27.24; 0.00 0.01 25.21; 2.04 1.45 25.21; 2.04 4.34 25.21; 2.04 2.89 23.17; 0.00 4.33 23.18; 0.00 1.45 23.18; 4.08 5.78 21.15; 2.04 1.45 21.13; 2.04 4.34 21.13; 2.04 2.89 19.08; 0.00 4.34 19.11; 0.00 1.45 19.11; 0.00 5.78 17.15; 2.04 1.39 17.13; 2.04 4.40 17.13; 2.04 1.45 6.00; 0.00 2.89 7.29; 2.04 1.45 8.87; 0.00 2.89 10.29; 2.04 1.45 11.74; 0.00 2.89 13.26; 2.04 1.47 14.57; 2.04 4.34 6.00; 0.00 0.01 7.29; 2.04 4.34 8.87; 0.00 0.01 10.30; 2.04 4.34 11.74; 0.00 0.01 13.31; 2.04 4.32 14.57"}, "run_times": ["structure search with the learned potential PET-MAD and D3 (47 atoms): 79 s on 16 vCPUs (AMD EPYC).", "r²SCAN+rVV10 relaxation of the stack in our DFT code (47 atoms): 76 s on 16 vCPUs (AMD EPYC).", "r²SCAN+rVV10 gating of the stack with frozen ions in our DFT code (47 atoms): 185 s on 16 vCPUs (AMD EPYC).", "r²SCAN+rVV10 gating of the stack with relaxed ions in our DFT code (47 atoms): 380 s on 16 vCPUs (AMD EPYC).", "r²SCAN+rVV10 dielectric response of the bulk crystal in our DFT code (3 atoms): 11 s on 16 vCPUs (AMD EPYC)."]}